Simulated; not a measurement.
{"formula": "Na2Ti2Sb2O", "space_group": "I4/mmm", "property": "relaxed structure and ground state", "method": {"name": "PBE", "program": "dft", "in_general": "The crystal is relaxed with density functional theory in a plane-wave PAW code, using PBE, a GGA functional, with spin. DFT starts from a learned potential's guess (PET-MAD or PET-OMat) where that lies near the starting structure, and from the starting structure too where the guess goes far. A few collinear magnetic orders are tried wherever a moment survives, and the relaxation keeps the starting symmetry unless such an order lowers it. All this is at 0 K, for perfectly ordered crystals, without zero-point energy, spin–orbit coupling, a Hubbard U or long-range dispersion forces.", "caveats": ["The ground state's runs didn't search the filling of the open d or f shell, so a state of lower energy, perhaps with a gap, may have been missed."]}, "values": {"volume_Å3_per_atom": 20.72, "density_g_per_cm3": 4.59, "formation_energy_eV_per_atom": -1.087, "band_gap_eV": 0.0, "magnetic_order": "antiferromagnetic", "net_spin_moment_μB_per_formula_unit": 0.0, "largest_atomic_spin_moment_μB": 0.29}, "structure": {"cell": {"a": 4.152, "c": 16.824}, "sites": [["Na", "4e", 0, 0, 0.1831], ["Ti", "4c", 0, 0.5, 0], ["Sb", "4e", 0, 0, 0.3794], ["O", "2a", 0, 0, 0]], "relaxed_in": "PBE", "starting_structure": "a measured one from the Crystallography Open Database", "before_relaxation": {"space_group": "I4/mmm", "cell": {"a": 4.153, "c": 16.56}, "sites": [["Na", "4e", 0, 0, 0.1812], ["Ti", "4c", 0, 0.5, 0], ["Sb", "4e", 0, 0, 0.3785], ["O", "2a", 0, 0, 0]]}}, "measured": ["Measured at an unlisted temperature: a = 4.153 Å and c = 16.560 Å (Ozawa et al., Journal of Solid State Chemistry 153, 275, 2000; COD 1521710). The relaxed volume is 1.6% larger. In the measured cell, the relaxed fractional coordinates put every atom within 0.04 Å of its measured place."], "notes_on_the_results": {"notes": ["Relaxed Na₂Ti₂Sb₂O: space group I4/mmm, 7 atoms in the primitive cell, 20.72 Å³ per atom, 4.59 g/cm³", "Neighbours: Na has 1 O at 3.08 Å and 5 Sb (4 at 3.12 and 1 at 3.30 Å). Ti has 2 O at 2.08 Å (180° apart), 4 Sb at 2.90 Å and 4 Ti at 2.94 Å. Sb has 4 Ti at 2.90 Å and 5 Na (4 at 3.12 and 1 at 3.30 Å). O has 4 Ti at 2.08 Å and 2 Na at 3.08 Å [OTi₄ square]. The shortest Na–Na distance is 3.70 Å and Na–Ti 3.71 Å.", "Formation energy: −1.087 eV per atom, from bcc Na (space group Im-3m), hcp Ti (space group P6_3/mmc), rhombohedral Sb (space group R-3m) and O₂ molecules.", "Magnetism: antiferromagnetic, with no net moment. Spins are opposed in half of the Ti–Ti pairs at 2.94 Å and in half at 4.15 Å. The spins form (101) layers 2.0 Å apart, two up and two down. The pairs that O bridges at over 140° are Ti–O–Ti at 4.15 Å (180°), half opposed. The moments within atomic spheres, whose radii are about 0.4 of each atom's shortest bond and so grow with it, are Ti ±0.29 and ±0.25 μB. DFT often gives a metal weak moments that the real one lacks, so these may not be real.", "This is the lowest state found from nine collinear starts. On the structure relaxed from parallel spins, rougher runs with fewer k-points give the states these energies in meV per Ti, by the share of Ti–Ti pairs that are opposed: this order (half at 2.93 Å and half at 4.15 Å), −3.9; parallel (0.2 μB on Ti), 0; no moments, +1.1. With each relaxed and with the full k-points, this state lies 8.2 meV per Ti below parallel spins.", "This order strains the crystal by up to 1.2% and shifts atoms by up to 0.02 Å, which is averaged out in the structure above. Before that averaging, half of Ti has 2 O at 2.05 and 2.06 Å and half has 2 O at 2.10 Å.", "Band gap (PBE): none, as the valence and conduction bands overlap, by at least 0.31 eV. The density of states at the Fermi level, averaged over about 0.1 eV, is 0.23 per eV per atom."]}, "run_times": {"this_calculation": ["PBE single point, 13 runs: from 4 s (7 atoms, 243 k-points, light settings) to 34 s (14 atoms, 144 k-points, spin-polarised, light settings) on 4 vCPUs, summing to 3.7 min.", "PBE single point, 3 runs (spin-polarised, light settings): from 13 s to 22 s (both of those: 14 atoms, 144 k-points) on 16 vCPUs, summing to 51 s.", "PBE relaxation (7 atoms, 243 k-points, spin-polarised, 5 steps): 10 s on 4 vCPUs (AMD EPYC).", "PBE relaxation, 3 runs (14 atoms, spin-polarised): from 23 s (135 k-points, 6 steps) to 69 s (288 k-points, 3 steps) on 16 vCPUs, summing to 2.3 min.", "PBE single point with band energies, 3 runs (14 atoms, 288 k-points, spin-polarised): from 18 s (bands at 37 k-points) to 55 s (bands at 225 k-points) on 16 vCPUs, summing to 1.7 min.", "Together these used 93 vCPU-minutes."]}}